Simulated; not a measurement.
{"formula": "CuPN2", "space_group": "I-42d", "property": "point defect", "of": {"defect": "Ca on Cu's site"}, "method": {"name": "r²SCAN supercell at one k-point, searched from several starting structures in PBEsol, corrected for its size, and set against HSE06's band edges", "program": "VASP 6.6.1, with our DFT code for the band edges and the permittivity, and pydefect 0.10.1 for the correction", "known_error": "Twenty donors' levels were 0.15 eV from measured ones on average, but the seven deeper than 0.1 eV were 0.4 off and the worst 1.4; formation energies were 0.5 eV off for Schottky and Frenkel pairs, nearly all in halides, and a like calculation of neutral oxygen vacancies was 0.8 eV off."}, "notes": ["Charges from +1 to −1 were calculated, in a supercell of 96 atoms whose images lie 9.9 Å apart. There, at one mean-value k-point, away from Γ, VASP relaxed seven defect structures with PBEsol, and then, with r²SCAN, the best at each charge that the defect held. A relaxation stops, often at its first step in the second functional, once it is predicted to gain under 4 meV more in the first or 8 meV in the second, and that gain is counted. One that runs out of steps may have up to 50 meV left. The size correction (after Kumagai and Oba) uses a static permittivity of 10.3 to 10.4 by axis.", "Aligned by the mean electrostatic potential, HSE06's valence-band top lies 1.15 eV below r²SCAN's, and its conduction-band bottom 0.01 eV below r²SCAN's, whose gap is 2.14 eV with the supercell's settings. Unless it is said below, a deep level stays put while those edges move, so its depth changes by that edge's shift.", "The remaining notes are on the crystal's structure and ground state.", "The gap in r²SCAN is typically 20 to 30% too narrow, by our tests."], "caution": "Some of these results are doubtful; see the notes after them.", "values": {"host_band_gap_eV": 3.29, "stable_charges": [1, 0], "transition_levels": [{"charges": "+1/0", "above_valence_band_eV": 3.23, "below_conduction_band_eV": 0.05, "kind": "shallow donor"}], "formation_energy_with_fermi_level_at_valence_band_top_eV": {"+1": 1.43, "0": 4.66, "-1": 8.48}, "formation_energy_with_fermi_level_in_mid_gap_eV": 3.07, "growth_for_these_energies": {"chemical_potentials_from_elements_at_0_K_eV": {"Ca": -5.05, "Cu": 0.0}, "in_equilibrium_with": ["the phases into which the crystal would decompose, in its place", "elemental Cu", "solid P₃N₅ from the Materials Project", "solid CaP₂N₄ from our own calculations"]}}, "structure": {"cell": {"a": 4.461, "c": 7.692}, "sites": [["Cu", "4a", 0, 0, 0], ["P", "4b", 0, 0, 0.5], ["N", "8d", 0.3341, 0.25, 0.125]], "relaxed_in": "r²SCAN", "starting_structure": "a calculated one from the Materials Project"}, "ground_state": {"method": "r²SCAN", "program": "our DFT code", "energy_above_hull_meV_per_atom": 16, "magnetic_order": "none"}, "notes_on_the_results": {"notes": ["The level (+1/0) is shallow: no deeper state of its electron was found by a search that began in PBEsol, and a hydrogen-like model with a calculated band mass of 0.41 free-electron masses binds it by roughly 0.052 eV. No negative state was found to be stable in the gap (though the crossing (+1/−1) lies only 0.24 eV inside the conduction band).", "At a charge of +1, it has 4 N at 2.24 Å, where Cu had 4 N at 2.09 Å.", "At a charge of −1 it or the atoms near it can rearrange, but the best such structure that was found misses being stable by 0.54 eV where it comes nearest: it has 4 N at 2.22 to 2.30 Å, where Cu had 4 N at 2.09 Å.", "By these energies the crystal can't form from N₂ at 1000 K and 1 bar (−1.03 eV for N), so, of the growths that its competing phases allow, the one that needs the least of that gas is taken, whether or not it is the best. These energies put the crystal 14 meV per atom above its competing phases of other formulas, which is within the functional's error, so it is taken as level with them, which narrows the chemical potentials' range or fixes them.", "At a charge of −1 the extra electrons spread widely from each of the search's usual starting structures that settled in PBEsol, whose conduction band lies too low. So two distorted starting structures were relaxed again at a k-point where that band lies 0.70 eV higher. The lowest structure that kept those electrons localised was relaxed in r²SCAN at the usual k-point, and kept them there too.", "Only the nearest neighbours are listed, so longer bonds may be left out. HSE06 often makes so wide a gap too narrow, by a few tenths of an eV or, in the widest, by over 2 eV, so levels may lie further from one edge or both than is given, and one just inside the true gap may be missed. The edges' error also passes into the formation energies of charged states, and of those with a shallow or localised carrier."]}, "run_times": {"this_property": ["Our DFT code, r²SCAN single point (8 atoms, 5×5×5 k-mesh): 5 s on 4 vCPUs (AMD EPYC).", "Our DFT code, HSE06 single point with band energies (8 atoms, 5×5×5 k-mesh, bands at 2 k-points): 12 s on 16 vCPUs (AMD EPYC).", "Our DFT code, r²SCAN single point with band energies (8 atoms, 245 k-points, bands at 4 k-points): 7 s on 4 vCPUs (AMD EPYC).", "Our DFT code, r²SCAN DFPT Γ-point phonons, permittivity and Born charges with their ground state (8 atoms, 200 k-points, further k-points of its own for the field's response): 14 s on 16 vCPUs (AMD EPYC).", "pydefect, finite-size charge corrections, 7 runs: 2 to 4 s each on 4 vCPUs (AMD EPYC), summing to 21 s.", "Its runs, timed or not, include those on the perfect crystal, and any on an element, but not those behind its hull of competing phases."]}}